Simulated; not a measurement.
{"formula": "PdPt2Se6", "space_group": "P-31m", "property": "band gap", "method": {"name": "HSE06, without phonons or spin–orbit coupling, but for the values that name the coupling", "program": "dft", "known_error": "In our tests HSE06 closed several narrow gaps, of up to 0.3 eV, and an optical one of 0.75 eV. A zero can also be false where the real crystal has a lower symmetry."}, "notes": ["The calculation keeps the crystal's symmetry, so it could miss a gap that needs orbitals or charges to order, or atoms to pair."], "values": {"band_gap_eV": 0.0, "band_gap_with_spin_orbit_eV": 0.0}, "structure": {"cell": {"a": 6.487, "c": 5.045}, "sites": [["Pd", "1a", 0, 0, 0], ["Pt", "2c", "1/3", "2/3", 0], ["Se", "6k", 0.3357, 0, 0.2565]], "relaxed_in": "r²SCAN+rVV10", "starting_structure": "a calculated one from the Alexandria database"}, "ground_state": {"method": "r²SCAN+rVV10", "program": "dft", "energy_above_hull_meV_per_atom": 1, "band_gap_eV": 0.0, "band_gap_with_spin_orbit_eV": 0.0, "magnetic_order": "none"}, "notes_on_the_results": {"notes": ["The valence and conduction bands overlap, by at least 0.27 eV.", "When HSE06 is made self-consistent with spin–orbit coupling, any gap is still under 0.05 eV."]}, "run_times": {"this_property": ["HSE06 single point with band energies (9 atoms, 96 k-points, bands at 9 k-points): 39 s on 16 vCPUs (AMD EPYC).", "HSE06 single point (9 atoms, 96 k-points): 24 s on 16 vCPUs (AMD EPYC).", "HSE06+SOC single point with band energies (9 atoms, 96 k-points, bands at 1 k-point): 2.1 min on 32 vCPUs (AMD EPYC).", "Together these used 83 vCPU-minutes."]}}